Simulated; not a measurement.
{"formula": "PdIr3Se8", "space_group": "C2/m", "property": "optical response and colour of a metal", "method": {"name": "r²SCAN+rVV10", "program": "dft", "known_error": "In our tests on 21 metals, its reflectance near 633 nm missed the measured one by 4 percentage points in the median, but by 19 to 28 in copper, TiN and AuAl₂, and in an earlier test by 38 in VN."}, "notes": ["The spectrum is that of independent particles, without local fields or spin–orbit coupling. The free electrons' damping isn't calculated, but taken as 0.1 eV. The transitions between bands are smeared by 0.1 eV, and their lifetimes, which would smooth peaks and dips, are left out.", "A reflectance is a flat surface's at normal incidence, and the colour is that of its mirror reflection in daylight. They and ε are means over polarisations. The film is free-standing and has that mean ε, and the sunlight is AM1.5G. The sphere is far smaller than the wavelength, and a value for a range is a mean over photon energy. The dip is the lowest clear local minimum from 390 to 750 nm, and its place is only rough.", "Local fields would change ε most for light polarised perpendicular to its layers.", "The lowest plasmon is taken as the first energy at which ε₁ rises through zero with an ε₂ under 2, or under 5 if that zero is sharp. The strongest peak of energy loss can lie far higher. Over 8 eV ε₁ often grazes zero, so the plasmon can be many eV wide, and another zero could have counted. Its energy hasn't been tested against measurement."], "structure": {"cell": {"a": 10.093, "b": 7.388, "c": 8.125, "beta": 128.06}, "sites": [["Pd", "2a", 0, 0, 0], ["Ir", "2b", 0, 0.5, 0], ["Ir", "4f", 0.25, 0.25, 0.5], ["Se", "4i", 0.0414, 0, 0.3414], ["Se", "4i", 0.4594, 0, 0.6644], ["Se", "8j", 0.2114, 0.2536, 0.1684]], "relaxed_in": "r²SCAN+rVV10", "starting_structure": "a calculated one from the Alexandria database"}, "values": {"unscreened_plasma_energy_of_free_electrons_eV": 3.62, "least_unscreened_plasma_energy_over_polarisations_eV": 2.9, "polarisation_of_plasmon_and_onset": "in the direction in which the crystal conducts best", "lowest_plasmon_eV": 21.77, "interband_onset_eV": null, "reflectance_percent": {"450 nm": 39, "550 nm": 43, "633 nm": 46, "650 nm": 47}, "permittivity_at_633_nm": {"ε1": 0.94, "ε2": 12}, "dip_in_reflectance": {"wavelength_nm": 460, "reflectance_percent": 38}, "interband_ε2": {"0.5 eV": 36, "0.75 eV": 36, "1 eV": 39, "1.25 eV": 26, "1.5 eV": 16, "2 eV": 12, "3 eV": 12, "5 eV": 6.6}, "colour_CIELAB": {"L*": 72, "a*": -1, "b*": 5, "C*": 5}, "sunlight_absorbed_by_an_opaque_piece_percent": 48, "daylight_through_a_10_nm_film_percent": 35, "width_of_hyperbolic_range_eV": 0.0, "absorption_of_a_small_sphere_in_water_um2_per_um3": {"400 to 700 nm": 17, "700 to 1350 nm": 6.6}, "mean_interband_ε2_from_800_to_2500_nm": 31}, "ground_state": {"method": "r²SCAN+rVV10", "program": "dft", "energy_above_hull_meV_per_atom": 49, "magnetic_order": "none"}, "notes_on_the_results": {"notes": ["The free electrons' plasma energy is 3.62 eV (4.0 along b, 3.9 nearly perpendicular to the ab plane and 2.9 at 6° from a). The plasmon is given for light polarised in the direction in which the crystal conducts best. That polarisation's ε₁ first rises through zero at 0.69 eV, but with an ε₂ of 40 that is too damped to count as a plasmon. The lowest zero that is sharp, or has little loss, is the plasmon at 21.77 eV.", "Up to 8 eV, the mean ε₂ of the transitions between bands has a local peak of 13 at 3.2 eV. For light polarised in the direction in which the crystal conducts best, the ε₂ of the transitions between bands is already over 1 at 0.3 eV, the lowest energy that is looked at, so no onset is given. A clear window, in which it stays under 1 just above the plasmon, is looked for only where the plasmon lies under 5 eV.", "At 633 nm, by axis, ε is −2.0 + 10i nearly perpendicular to the ab plane, −1.3 + 15i along b and 6.1 + 12i at 7° from a. Depending on the polarisation, the reflectance runs from 39 to 50%, a contrast of 11 points.", "The absorption of a small sphere of it in water has no strong, clear peak between 0.5 and 5 eV, but rises to 74 μm² per μm³ by 5 eV. The sphere's plasmon needs ε₁ near −3.5 and a small ε₂.", "From 3.17 eV to 5.65 eV, ε₁ is negative for one polarisation and positive for another, and that is the widest of several such stretches. But to count as hyperbolic it has to be larger in size than ε₂ in both, and no such range is 0.05 eV wide. Within that stretch it comes nearest at 4.72 eV, where ε is −2.4 + 6.2i nearly perpendicular to the ab plane and 2.9 + 7.5i at 6° from a."]}, "run_times": {"this_property": ["r²SCAN+rVV10 single point with independent-particle optics (12 atoms, 252 k-points, 189 bands, k·p interpolation between the k-points): 81 s on 16 vCPUs (AMD EPYC)."]}}